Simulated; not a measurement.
{"material": "amorphous Al₄₆Hf₂₄Si₁₇Zr₁₃ oxide", "family": "amorphous high-κ oxides", "design": {"base": "Al", "second": "Hf", "second_percent": 24, "third": "Zr", "third_percent": 13, "fourth": "Si", "fourth_percent": 17, "nitrogen": 0}, "nominal_atomic_percent": {"Al": 16.61, "Hf": 8.66, "O": 63.9, "Si": 6.14, "Zr": 4.69}, "method": "One cell of this glass, which learned potentials quenched from the melt and DFT then relaxed. One cell's values scatter about the glass's. Springs kept the hot anions from pairing. So fast a quench leaves more disorder than a real glass has, and the composition may really crystallise or unmix. VASP then calculated the cells in r²SCAN+rVV10 at one k-point, without spin. A cell counts as relaxed if no force is over 0.15 eV/Å. A learned potential proposes how the ions follow a strain or a field, and directions in which it slides are pinned. That can leave one cell's modulus a fifth too high. The moduli are Voigt's averages, an upper bound. Neighbours are counted within 1.32 times the cation's usual distance to its three nearest anions, and their means are over the cations. The mean bond length averages each kind of bond's median. The formation energy is from the elements' crystals and molecules, whose runs had their own cutoff and k-meshes, with no correction. The electrons' responses are plain r²SCAN's. The spectrum is of independent electrons on a finer mesh, with the empty bands raised by HSE06's shift. Tauc's line is fitted where α is 30,000 to 200,000 per cm, and no gap is given where it ends well below the cells' lowest transitions. The index is at 633 nm, from ε∞ in a finite field, with that spectrum's dispersion.", "check_against_measurements": {"summary": "Against measurements on dense films and bulk glasses of oxides and oxynitrides, this method's mean error, and its root-mean-square error in a change, were: density 1% low and 5% (45 cases); Young's modulus 18% low and 21% (29 cases); index 1% high and 3% (34 cases); dielectric constant κ 3% low and 37% (76 cases); Tauc gap 13% low and 23% (31 cases, and 1 with no value). Over amorphous materials of all sorts, they were 1% high and 2% for 50 bond lengths, and 1% high and 13% for 53 coordination numbers. No formation energy or thermal conductivity was compared.", "properties": {"density": {"bar": "met", "least_change_taken_as_resolved": "12%"}, "Young's modulus": {"bar": "missed, with an error in a change of 21% (23% among films), against a bar of 11% and 64% for predicting no change", "least_change_taken_as_resolved": "26%"}, "refractive index": {"bar": "missed, with an error in a change of 4.1% among films, against a bar of 3.5% and 19% for predicting no change", "least_change_taken_as_resolved": "7%"}, "dielectric constant κ": {"bar": "missed, with an error in a change of 37% (45% among films), against a bar of 15% and 90% for predicting no change", "least_change_taken_as_resolved": "57%"}, "Tauc gap": {"bar": "missed, with an error in a change of 23%, against a bar of 9% and 39% for predicting no change", "least_change_taken_as_resolved": "26%"}, "mean bond length": {"bar": "missed, with an error in a change of 2.7% among films, against a bar of 2% and 22% for predicting no change", "least_change_taken_as_resolved": "4%"}, "mean coordination number": {"bar": "missed, with an error in a change of 13% (15% among films), against a bar of 10% and 69% for predicting no change", "least_change_taken_as_resolved": "17%"}}}, "atoms_in_the_cell": {"Al": 16, "Hf": 8, "O": 62, "Si": 6, "Zr": 5}, "density_g_per_cm3": 4.964, "youngs_modulus_gpa": 132.705, "mean_coordination": 5.086, "mean_bond_length_angstrom": 1.926, "formation_energy_ev_per_atom": -3.354, "static_dielectric_constant": 10.787, "refractive_index": 1.827, "tauc_gap_ev": 5.538, "bulk_modulus_gpa": 104.78, "shear_modulus_gpa": 51.479, "electronic_dielectric_constant": 3.268, "hse06_gap_between_levels_at_gamma_ev": 5.623, "failures": [], "structure_from_the_learned_potential": {"cubic_cell_side_angstrom": 10.52, "positions_angstrom": {"Al": [[7.323, 6.347, 4.076], [0.539, 0.083, 2.433], [1.124, 7.918, 7.214], [1.349, 0.769, 7.142], [2.709, 0.593, 4.375], [7.894, 8.239, 6.282], [2.256, 3.471, 4.924], [0.155, 3.218, 6.519], [9.056, 0.7, 0.033], [8.844, 1.697, 4.288], [2.226, 4.995, 7.064], [0.066, 9.558, 4.898], [2.117, 7.837, 0.353], [0.809, 10.052, 9.639], [8.01, 4.954, 6.548], [9.694, 4.451, 3.849]], "Hf": [[9.815, 3.981, 9.388], [1.501, 7.235, 3.747], [5.758, 2.57, 7.446], [4.615, 5.522, 1.376], [3.912, 0.267, 9.981], [0.943, 4.829, 1.586], [7.015, 6.116, 8.939], [8.509, 0.47, 7.334]], "O": [[3.494, 2.195, 4.409], [7.628, 2.41, 3.218], [8.393, 5.17, 4.827], [1.072, 4.688, 5.735], [5.716, 3.272, 5.312], [5.798, 5.894, 4.819], [7.61, 0.832, 1.036], [9.474, 10.369, 9.093], [9.27, 4.036, 7.351], [5.235, 6.772, 8.243], [6.478, 10.154, 3.222], [3.032, 4.352, 0.841], [9.855, 0.365, 3.743], [9.935, 2.986, 4.807], [10.473, 5.735, 10.387], [2.555, 6.788, 7.471], [4.356, 2.17, 8.792], [7.192, 1.61, 8.282], [8.441, 7.366, 9.665], [10.202, 1.506, 7.087], [3.482, 4.767, 8.45], [1.513, 10.487, 5.487], [8.968, 2.42, 10.324], [7.734, 6.331, 2.378], [0.474, 8.225, 10.25], [9.464, 3.976, 2.117], [10.486, 6.934, 8.054], [7.888, 6.655, 7.073], [1.995, 0.949, 2.803], [1.837, 2.379, 6.309], [5.919, 4.131, 1.064], [1.24, 9.526, 7.897], [1.97, 6.745, 1.728], [6.635, 4.43, 7.564], [7.004, 9.432, 7.297], [2.445, 9.54, 0.045], [7.252, 7.98, 4.673], [7.403, 8.792, 1.254], [0.825, 3.359, 0.162], [3.376, 7.345, 4.14], [6.106, 6.596, 0.219], [3.517, 4.606, 5.696], [1.767, 3.76, 3.178], [3.11, 1.794, 0.502], [4.372, 4.529, 3.195], [7.708, 1.211, 5.525], [5.258, 0.776, 6.379], [4.577, 9.803, 8.435], [0.164, 5.802, 3.31], [1.806, 1.129, 8.906], [5.39, 7.323, 2.368], [0.77, 8.999, 3.196], [3.359, 6.85, 10.098], [9.255, 9.385, 6.105], [4.178, 10.232, 4.123], [5.245, 10.208, 0.763], [0.048, 0.2, 0.782], [1.11, 3.962, 8.182], [5.189, 1.915, 2.454], [0.753, 7.915, 5.505], [8.014, 4.673, 9.964], [4.901, 8.611, 6.151]], "Si": [[5.397, 9.797, 7.082], [3.752, 6.403, 8.59], [6.611, 10.188, 1.61], [6.82, 7.321, 1.493], [4.878, 4.589, 4.771], [10.009, 7.109, 9.575]], "Zr": [[5.034, 8.419, 4.207], [3.361, 2.615, 2.284], [7.693, 3.182, 1.309], [5.785, 1.363, 4.245], [2.538, 3.093, 9.516]]}}, "structure_relaxed_by_dft": {"cubic_cell_side_angstrom": 10.515, "positions_angstrom": {"Al": [[7.318, 6.345, 4.071], [0.543, 0.08, 2.432], [1.123, 7.915, 7.213], [1.35, 0.77, 7.146], [2.713, 0.586, 4.375], [7.894, 8.241, 6.274], [2.253, 3.467, 4.92], [0.153, 3.22, 6.51], [9.055, 0.699, 0.036], [8.836, 1.692, 4.283], [2.226, 4.992, 7.059], [0.07, 9.552, 4.895], [2.116, 7.84, 0.363], [0.814, 10.053, 9.641], [8.007, 4.955, 6.544], [9.673, 4.442, 3.834]], "Hf": [[9.815, 3.975, 9.379], [1.49, 7.218, 3.751], [5.746, 2.576, 7.441], [4.612, 5.521, 1.368], [3.909, 0.276, 9.98], [0.938, 4.823, 1.58], [7.017, 6.117, 8.933], [8.504, 0.471, 7.334]], "O": [[3.497, 2.19, 4.414], [7.628, 2.409, 3.213], [8.374, 5.154, 4.819], [1.071, 4.689, 5.73], [5.716, 3.278, 5.313], [5.792, 5.91, 4.827], [7.612, 0.832, 1.04], [9.469, 10.368, 9.09], [9.265, 4.037, 7.345], [5.24, 6.778, 8.238], [6.484, 10.149, 3.224], [3.022, 4.356, 0.847], [9.858, 0.365, 3.745], [9.925, 2.985, 4.801], [10.47, 5.732, 10.391], [2.556, 6.794, 7.46], [4.349, 2.165, 8.792], [7.178, 1.611, 8.278], [8.438, 7.368, 9.662], [10.198, 1.515, 7.091], [3.489, 4.773, 8.444], [1.511, 10.487, 5.49], [8.964, 2.417, 10.317], [7.724, 6.313, 2.371], [0.473, 8.23, 10.26], [9.463, 3.963, 2.104], [10.494, 6.926, 8.063], [7.896, 6.658, 7.065], [2.004, 0.945, 2.799], [1.835, 2.378, 6.305], [5.887, 4.107, 1.014], [1.23, 9.523, 7.898], [1.971, 6.743, 1.734], [6.631, 4.433, 7.562], [7.004, 9.431, 7.291], [2.448, 9.54, 0.054], [7.252, 7.979, 4.666], [7.402, 8.783, 1.247], [0.823, 3.355, 0.158], [3.372, 7.327, 4.13], [6.099, 6.585, 0.212], [3.514, 4.607, 5.692], [1.772, 3.758, 3.18], [3.125, 1.805, 0.506], [4.387, 4.534, 3.19], [7.705, 1.213, 5.529], [5.251, 0.777, 6.389], [4.575, 9.791, 8.443], [0.149, 5.794, 3.303], [1.812, 1.126, 8.91], [5.387, 7.317, 2.362], [0.781, 8.994, 3.194], [3.348, 6.854, 10.09], [9.256, 9.384, 6.102], [4.18, 10.223, 4.124], [5.243, 10.212, 0.768], [0.053, 0.207, 0.781], [1.114, 3.963, 8.177], [5.195, 1.915, 2.461], [0.753, 7.912, 5.504], [8.021, 4.678, 9.951], [4.892, 8.601, 6.15]], "Si": [[5.391, 9.788, 7.086], [3.752, 6.415, 8.577], [6.613, 10.182, 1.611], [6.817, 7.312, 1.481], [4.877, 4.598, 4.771], [10.009, 7.11, 9.583]], "Zr": [[5.03, 8.4, 4.21], [3.369, 2.618, 2.287], [7.678, 3.169, 1.297], [5.781, 1.352, 4.25], [2.546, 3.105, 9.522]]}}, "run_times": ["melt and quench on the learned potential PET-MAD-S 1.6 (with VASP's single points, to correct its pressure), 6 runs (97 to 102 atoms): 5,084 to 9,630 s each on 4 vCPUs (AMD EPYC).", "r²SCAN+rVV10 relaxation in VASP, 6 runs (97 to 102 atoms): 201 to 287 s each on 16 vCPUs (AMD EPYC, Intel Xeon).", "r²SCAN response to a field in VASP, 4 runs (97 to 102 atoms): 818 to 2,342 s each on 16 vCPUs (AMD EPYC, Intel Xeon).", "r²SCAN+rVV10 force constants in VASP, 4 runs (97 to 102 atoms): 391 to 710 s each on 16 vCPUs (AMD EPYC, Intel Xeon).", "r²SCAN+rVV10 elastic constants in VASP, 6 runs (97 to 102 atoms): 630 to 1,405 s each on 16 vCPUs (AMD EPYC, Intel Xeon).", "HSE06 levels in VASP, 4 runs (97 to 102 atoms): 121 to 175 s each on 16 vCPUs (AMD EPYC, Intel Xeon).", "r²SCAN optical spectrum in VASP, 4 runs (97 to 102 atoms): 432 to 716 s each on 16 vCPUs (AMD EPYC, Intel Xeon)."]}